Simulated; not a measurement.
{"formula": "LaCo2Sn2", "space_group": "C2/m", "property": "altermagnetism and spin splitting", "method": {"name": "r²SCAN", "program": "dft", "known_error": "Its classing of a given order agreed with a second analysis for all 137 antiferromagnets in our tests, so it is as sure as the calculated order and structure."}, "notes": ["These values belong to the calculated collinear order, which may well not be the real one, and another order would have others.", "The values leave out spin–orbit coupling.", "The remaining notes are on the crystal's structure and ground state.", "r²SCAN puts the magnetic metals Cr, Fe and Co too low in energy beside many of their compounds, so one that has been made can seem unstable, most of all where that element is among its competing phases.", "r²SCAN can give a metal moments that are too large, or that the real one lacks, and can choose the wrong order."], "caution": "The crystal's structure or ground state is in some doubt; see the notes after the results.", "structure": {"cell": {"a": 6.33, "b": 6.301, "c": 10.582, "beta": 91.7}, "sites": [["La", "4i", 0.2404, 0, 0.2481], ["Co", "4g", 0, 0.22, 0], ["Co", "4i", 0.2586, 0, 0.6298], ["Sn", "4h", 0, 0.2482, 0.5], ["Sn", "4i", 0.2665, 0, 0.8743]], "relaxed_in": "r²SCAN", "starting_structure": "a calculated one from the Alexandria database"}, "values": {"is_altermagnet": false, "largest_spin_moment_within_a_sphere_μB": 1.68}, "ground_state": {"method": "r²SCAN", "program": "dft", "energy_above_hull_meV_per_atom": 136, "magnetic_order": "antiferromagnetic"}, "notes_on_the_results": {"notes": ["In the calculated order, spins are parallel out to 2.77 Å, and opposed in all of the Co1–Co1 pairs at 3.19 Å and in none at 3.53 Å. An element's sites are numbered as they come in the structure. The real crystal's pattern can be another.", "It isn't an altermagnet, since a translation takes one spin's atoms to the other's, which makes the two spins' bands the same at every k-point. None of the orders that were searched is one.", "The remaining notes are on the crystal's structure and ground state.", "The crystal's relaxation began in space group P2_1/m with 10 atoms in the primitive cell, and didn't keep that symmetry.", "Another structure of this formula, one built by analogy with a form of LaCo₂Ge₂, in space group I4/mmm, lies 6 meV per atom below the crystal."]}}